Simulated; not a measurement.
{"formula": "P2O3", "space_group": "P2_1", "property": "one free layer's structure and bands, and the energy to peel it off the crystal", "of": {"layer": "kind 1 of 2"}, "method": {"name": "r²SCAN+rVV10, with HSE06 for the gap that is marked so", "program": "dft", "known_error": "In our tests its exfoliation energies lay within the wide scatter of measurements for three crystals and 35% under the one measurement for a fourth, the gaps of 11 monolayers were on average a fifth narrower than tunnelling spectra give on a substrate (which itself narrows them), and the ionisation energies of three dichalcogenides were within 0.15 eV of the usual values on a substrate, so that with the narrow gaps their affinities came out 0.4 to 0.6 eV too large, while wide-gap BN's ionisation energy was 1.5 eV too small. Those tests were all without HSE06."}, "notes": ["Energies are for each Å² that the layer has in the crystal.", "X lies along the layer's a, and Y along its b.", "The layer's values leave out spin–orbit coupling.", "The crystal has layers of more than one kind, which stay unlike when they are free, so the energies and the spacing are their means.", "The layer was relaxed with about 14 Å of vacuum between its images, keeping its symmetry, and wasn't tested for distortions or unstable vibrations. Its cell is converged to about 0.3% by its stress, with any steps made between relaxations in fixed cells.", "The space group and the ground state are the bulk crystal's, as are the sizes of the errors in the later notes, though their warnings about the method hold for the layer too.", "The remaining notes are on the crystal's structure and ground state.", "The gap in r²SCAN+rVV10 is typically 20 to 30% too narrow, by our tests."], "caution": "Some of these results are doubtful; see the notes after them.", "structure": {"free_layer": {"layer_group_in_its_standard_setting": "p2_111", "cell": {"a": 4.356, "b": 7.57, "gamma": 90.0}, "columns": ["element", "x", "y", "height_Å"], "atoms": [["P", 0.0327, 0.9477, -0.984], ["P", 0.7866, 0.3725, -0.353], ["P", 0.2866, 0.6275, 0.353], ["P", 0.5327, 0.0523, 0.984], ["O", 0.1531, 0.7444, -0.92], ["O", 0.4954, 0.4994, -0.633], ["O", 0.3257, 0.0587, -0.425], ["O", 0.8257, 0.9413, 0.425], ["O", 0.9954, 0.5006, 0.633], ["O", 0.6531, 0.2556, 0.92]], "relaxed_in": "r²SCAN+rVV10"}, "bulk_crystal": {"cell": {"a": 7.962, "b": 4.416, "c": 8.155, "beta": 102.82}, "sites": [["P", "2a", 0.0899, 0, 0.1129], ["P", "2a", 0.1214, 0.5478, 0.5689], ["P", "2a", 0.3793, 0.9051, 0.9291], ["P", "2a", 0.4102, 0.432, 0.387], ["O", "2a", 0.0496, 0.8916, 0.556], ["O", "2a", 0.038, 0.2123, 0.9405], ["O", "2a", 0.2367, 0.5827, 0.4232], ["O", "2a", 0.2687, 0.866, 0.0782], ["O", "2a", 0.442, 0.2538, 0.9586], ["O", "2a", 0.4538, 0.2072, 0.5547]], "relaxed_in": "r²SCAN+rVV10", "starting_structure": "a guess, made by putting other elements into another crystal's structure, and relaxing or resizing it with learned potentials"}}, "values": {"exfoliation_energy_meV_per_Å2": 14.8, "exfoliation_energy_meV_per_atom": 52, "exfoliation_energy_without_relaxing_the_layer_meV_per_Å2": 17.8, "layer_band_gap_eV": 4.4, "layer_gap_is_direct": false, "layer_least_direct_gap_eV": 4.51, "layer_valence_top_at": "Y", "layer_conduction_bottom_at": "Γ", "layer_band_gap_hse06_eV": 5.37, "layer_ionisation_energy_eV": 6.58, "layer_electron_affinity_eV": 2.18, "layer_magnetic_order": "none", "layer_thickness_between_outermost_nuclei_Å": 1.97, "layer_strain_when_freed_percent": {"least": -4.9, "greatest": -1.4}, "layer_spacing_in_the_crystal_Å": 3.98, "shortest_contact_between_layers_Å": 3.14}, "ground_state": {"method": "r²SCAN+rVV10", "program": "dft", "energy_above_hull_meV_per_atom": 165, "magnetic_order": "none"}, "notes_on_the_results": {"notes": ["The layer changes its shape when it's freed, with atoms moving by up to 0.8 Å.", "Where the edges lie is less sure than the gap, since other valleys may come close.", "In HSE06, by the DFT code, at the same positions and without spin–orbit coupling, the layer's gap is 5.37 eV, indirect by 0.12 eV. The crystal's gap in HSE06 is 4.16 eV.", "The shortest contact between the crystal's layers is P–O, which may be partly a chemical bond, unlike those in the van der Waals crystals of our tests.", "The remaining notes are on the crystal's structure and ground state.", "The crystal's relaxation moved far from the starting structure."]}, "run_times": {"this_property": ["r²SCAN+rVV10 single point, 5 runs: from 8 s (10 atoms, 15 k-points, cell with vacuum) to 15 s (20 atoms, 60 k-points) on 4 vCPUs (AMD EPYC), summing to 48 s.", "r²SCAN+rVV10 single point, 12 runs (20 atoms, 60 k-points): 6 to 10 s each on 16 vCPUs (AMD EPYC), summing to 1.7 min.", "r²SCAN+rVV10 relaxation in a fixed cell, 9 runs (10 atoms, 15 k-points, cell with vacuum): from 5 s (5 steps) to 12 s (8 steps) on 16 vCPUs (AMD EPYC), summing to 81 s.", "r²SCAN+rVV10 relaxation in a fixed cell, 2 runs (10 atoms, 15 k-points, cell with vacuum): 13 s (5 steps) and 15 s (6 steps) on 4 vCPUs (AMD EPYC).", "r²SCAN+rVV10 single point with band energies, 4 runs (10 atoms, 18 k-points, cell with vacuum): from 6 s (bands at 37 k-points) to 13 s (bands at 56 k-points) on 16 vCPUs (AMD EPYC), summing to 39 s.", "r²SCAN+rVV10 single point with band energies (10 atoms, 18 k-points, bands at 10 k-points, cell with vacuum): 12 s on 4 vCPUs (AMD EPYC).", "HSE06 single point with band energies, 3 runs: from 11 s (10 atoms, 18 k-points, bands at 2 k-points) to 15 s (20 atoms, 30 k-points, bands at 2 k-points) on 16 vCPUs (AMD EPYC), summing to 40 s.", "Together these used 75 vCPU-minutes."]}}